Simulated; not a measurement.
{"formula": "LaAs2", "space_group": "P2_1/c", "property": "point defect", "of": {"defect": "As vacancy", "site": ["As", "4e", 0.4649, 0.15, 0.6704]}, "method": {"name": "HSE06 supercell at one k-point, with the atoms held where r²SCAN+rVV10 left them after a search in PBEsol, and corrected for its size", "program": "VASP 6.6.1, with our DFT code for the band gap and the permittivities, and pydefect 0.10.1 for the correction"}, "notes": ["A shallow level's depth isn't the hybrid's own, since the model takes its mass and permittivity from the study in r²SCAN."], "caution": "Some of these results are doubtful; see the notes after them.", "values": {"host_band_gap_eV": 0.4, "stable_charges": [1, 0], "further_charges_may_be_stable": true, "transition_levels": [{"charges": "+1/0", "above_valence_band_eV": 0.39, "below_conduction_band_eV": 0.01, "kind": "shallow donor"}]}, "structure": {"cell": {"a": 4.24, "b": 6.935, "c": 10.683, "beta": 106.6}, "sites": [["La", "4e", 0.0877, 0.1847, 0.361], ["As", "4e", 0.284, 0.6228, 0.4506], ["As", "4e", 0.4649, 0.15, 0.6704]], "relaxed_in": "r²SCAN+rVV10", "starting_structure": "a calculated one from the Materials Project"}, "ground_state": {"method": "r²SCAN+rVV10", "program": "our DFT code", "energy_above_hull_meV_per_atom": 0, "magnetic_order": "none"}, "notes_on_the_results": {"notes": ["Charges from +3 to −1 were calculated, in a supercell of 48 atoms whose images lie 11.0 Å apart. There, at one mean-value k-point, away from Γ, VASP relaxed eight defect structures with PBEsol, and then, with r²SCAN+rVV10, the best at each charge that the defect held. A relaxation stops, often at its first step in the second functional, once it is predicted to gain under 4 meV more in the first or 8 meV in the second, and that gain is counted. One that runs out of steps may have up to 50 meV left. The size correction (after Kumagai and Oba) uses a static permittivity of 19 to 27 by axis. Of two sites it is on the one that is lowest at a charge of +1, by 0.00 eV in PBEsol. Its other charges were started only there, and on another site its levels may differ.", "VASP then ran HSE06 on two of the defect's structures and on the perfect cell, with the atoms held. Those are the states that were stable in r²SCAN or might become so, and the hybrid hasn't tested any other charge. The valence-band top is the perfect cell's highest level, moved by r²SCAN's step from its k-point to the true top, and the gap of 0.4 eV is HSE06's by our DFT code.", "As the Fermi level rises through the gap, the defect's charge seems to go from +1 to 0. (+1/0) is shallow: no deeper state of its electron was found, and a hydrogen-like model with a calculated band mass of 0.5 free-electron masses binds it by roughly 0.013 eV. No negative state was found to be stable in the gap.", "Counting from the valence-band top, the study from r²SCAN+rVV10's energies, in the same gap, has (+1/0) shallow, about 0.013 eV from the conduction-band bottom by a hydrogen-like model.", "At a charge of +1, its nearest As (at first 2.46 Å away) moves about 0.2 Å inwards.", "Much of the conduction-band bottom lies on La, whose 4f levels r²SCAN+rVV10 misplaces, so the defect's levels are less sure than usual.", "The study in r²SCAN has these doubts, which the hybrid hasn't tested. A separate search, for the crystal's doping limits, found this defect lower, with a formation energy at the valence-band top of 1.62 eV at a charge of −1, though perhaps on another site. So a stable charge or a level may be missing or wrong here.", "The remaining notes are on the crystal's structure and ground state.", "In r²SCAN+rVV10, a gap as narrow as this crystal's is often half the real one, or less."], "on_the_method": {"known_error": "This sort of defect wasn't checked systematically, but donors' levels deeper than 0.1 eV were 0.3 eV from measured ones on average, and anion vacancies' 0.5 eV."}}, "run_times": {"this_property": ["Our DFT code, r²SCAN single point, 2 runs (12 atoms): 11 s (36 k-points) and 24 s (126 k-points) on 4 vCPUs (AMD EPYC).", "Our DFT code, r²SCAN single point with band energies, 2 runs (12 atoms, 72 k-points): 12 s (bands at 47 k-points) and 20 s (bands at 157 k-points) on 16 vCPUs (AMD EPYC).", "Our DFT code, r²SCAN single point with band energies (12 atoms, 72 k-points, bands at 10 k-points): 15 s on 4 vCPUs (AMD EPYC).", "Our DFT code, HSE06 single point with band energies (12 atoms, 48 k-points, bands at 7 k-points): 5.4 min on 16 vCPUs (Intel Xeon).", "Our DFT code, r²SCAN single point with band energies (12 atoms, 72 k-points, bands at 4 k-points): 26 s on 4 vCPUs (Intel Xeon).", "Our DFT code, r²SCAN DFPT Γ-point phonons, permittivity and Born charges with their ground state (12 atoms, 72 k-points, further k-points of its own for the field's response): 2.4 min on 16 vCPUs (Intel Xeon).", "pydefect, finite-size charge corrections, 8 runs: 1 to 3 s each on 4 vCPUs (AMD EPYC), summing to 15 s.", "Its runs, timed or not, include those on the perfect crystal, and the semilocal search for the defect's structures."]}}